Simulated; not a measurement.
{"formula": "CuPtRhS4", "space_group": "Imma", "property": "lattice thermal conductivity", "of": {"temperature_K": 300}, "method": {"name": "the phonons' Boltzmann equation with three-phonon, four-phonon and isotope scattering, and wave-like tunnelling between branches, on forces from r²SCAN", "program": "The DFT code, phono3py 4.13 and FourPhonon 1.3, with our own scripts for the force constants", "known_error": "In our test of r²SCAN near 300 K on 44 crystals that are bonded in three dimensions, it lay typically 13% above single crystals' measured values and 50% above polycrystals', and one in ten was off by a factor of 2."}, "notes": ["The conductivity is a mean over directions, for the perfect lattice as it is at 0 K, whether or not that survives to this temperature.", "The force constants were fitted to the forces in 100 randomly displaced supercells, with Born charges found by perturbation theory with r²SCAN.", "The strongest bonds set the cubic forces' share, which says little of a loosely held atom.", "The carriers' medians are weighted by the heat that each mode carries, and that of the free path needn't be the product of the other two. These medians follow whichever modes still carry the heat, so more scattering can raise them.", "Branches are counted from the lowest at each wavevector.", "The phonons' mesh has 630 wavevectors, and a listed mode's share of the heat is that of all its equivalent wavevectors together. The modes nearest Γ also stand for the longer waves that the mesh misses, so their shares, and those of the lowest frequencies, depend on the mesh.", "Tunnelling between branches is in the conductivity, and is left out of the shares of the heat and of the medians.", "The grains' walls are taken to scatter every phonon. The values by axis within one grain include tunnelling.", "The crystal is taken as perfectly ordered, and any mixing of its elements on one kind of site, as in a solid solution, would usually lower the conductivity, and greatly if their masses differ widely.", "An element's sites are numbered in the order in which the structure lists them.", "Wavevectors q are in the reciprocal axes of the conventional cell.", "The values leave out spin–orbit coupling.", "The remaining notes are on the crystal's structure and ground state.", "r²SCAN puts Cu's and Ag's filled d levels too high, so such a compound's gap is typically 0.6 to 1.1 eV too narrow, and can close."], "structure": {"cell": {"a": 6.953, "b": 7.032, "c": 9.889}, "sites": [["Cu", "4e", 0, 0.25, 0.6298], ["Pt", "4a", 0, 0, 0], ["Rh", "4c", 0.25, 0.25, 0.25], ["S", "8h", 0, 0.021, 0.2415], ["S", "8i", 0.2326, 0.25, 0.0107]], "relaxed_in": "r²SCAN", "starting_structure": "a calculated one from the Alexandria database"}, "values": {"conductivity_W_per_m_K": 19, "conductivity_by_axis_W_per_m_K": {"a": 17, "b": 22, "c": 17}, "isotopically_pure_conductivity_W_per_m_K": 19, "conductivity_in_100_nm_grains_W_per_m_K": 7.7, "conductivity_by_axis_within_one_100_nm_grain_W_per_m_K": {"a": 7.4, "b": 8.9, "c": 6.7}, "frequency_below_which_heat_is_carried_in_100_nm_grains_cm-1": {"50%": 75, "90%": 156}, "percent_of_heat_by_the_lowest_three_branches_in_100_nm_grains": 76, "lattice_thermal_diffusivity_mm2_per_s": 8.9, "isochoric_heat_capacity_MJ_per_m3_K": 2.11, "heat_carriers": {"median_free_path_nm": 130, "median_speed_km_per_s": 2.7, "median_lifetime_ps": 46, "percent_of_heat_capacity_that_carries_half_the_heat": 1.2}, "frequency_below_which_heat_is_carried_cm-1": {"50%": 56, "90%": 99}, "percent_of_heat_by_frequency_cm-1": {"0 to 20": 9, "20 to 40": 22, "40 to 60": 23, "60 to 80": 24, "80 to 100": 13, "100 to 120": 2, "120 to 140": 2, "140 to 160": 2, "over 160": 4}, "percent_of_heat_by_branch": {"1": 36, "2": 35, "3": 18, "4": 2, "5": 1, "6": 0, "7 to 42": 8}, "modes_that_carry_the_most_heat": [{"branch": 1, "at": "q = (1/9, 0, 0)", "equivalent_wavevectors": 2, "frequency_cm-1": 14, "speed_km_per_s": 2.7, "lifetime_ps": 840, "percent_of_heat": 2.6}, {"branch": 1, "at": "q = (1/9, 1/7, 1/5)", "equivalent_wavevectors": 8, "frequency_cm-1": 30, "speed_km_per_s": 2.8, "lifetime_ps": 180, "percent_of_heat": 2.4}, {"branch": 1, "at": "q = (0, 1/7, 0)", "equivalent_wavevectors": 2, "frequency_cm-1": 19, "speed_km_per_s": 2.8, "lifetime_ps": 460, "percent_of_heat": 2.1}, {"branch": 2, "at": "q = (0, 1/7, 1/5)", "equivalent_wavevectors": 4, "frequency_cm-1": 26, "speed_km_per_s": 2.8, "lifetime_ps": 220, "percent_of_heat": 1.7}, {"branch": 1, "at": "q = (1/9, 0, 1/5)", "equivalent_wavevectors": 4, "frequency_cm-1": 23, "speed_km_per_s": 2.7, "lifetime_ps": 240, "percent_of_heat": 1.6}, {"branch": 2, "at": "q = (1/9, 1/7, 1/5)", "equivalent_wavevectors": 8, "frequency_cm-1": 31, "speed_km_per_s": 2.8, "lifetime_ps": 110, "percent_of_heat": 1.6}, {"branch": 2, "at": "q = (1/9, 0, 1/5)", "equivalent_wavevectors": 4, "frequency_cm-1": 24, "speed_km_per_s": 2.7, "lifetime_ps": 220, "percent_of_heat": 1.6}, {"branch": 2, "at": "q = (1/9, 1/7, 0)", "equivalent_wavevectors": 4, "frequency_cm-1": 25, "speed_km_per_s": 2.9, "lifetime_ps": 180, "percent_of_heat": 1.4}], "heat_capacity_weighted_anharmonic_linewidth_percent_of_frequency": 0.54, "cubic_forces_at_classical_thermal_displacements_percent_of_harmonic": 14, "four_phonon_percent_of_heat_carrying_phonons_scattering": 12, "tunnelling_percent_of_conductivity": 1}, "ground_state": {"method": "r²SCAN", "program": "dft", "energy_above_hull_meV_per_atom": 0, "magnetic_order": "none"}, "notes_on_the_results": {"notes": ["The conductivity would be 20% higher without four-phonon scattering, and 1% lower in the relaxation-time approximation.", "Our own correction for the longest sound waves, which phono3py's mesh samples poorly, gives 11% of the conductivity.", "By the fitted force constants, the lowest optical mode at Γ is 108 cm⁻¹, moving the atoms mostly along a, with 97% of its kinetic energy on Cu; and the lowest mode of the waves that double the cell, at q = (1/2, 0, 1/2), is 64 cm⁻¹, with 54% of its kinetic energy on Pt, 23% on S (12% on S1 and 11% on S2) and 13% on Rh. A mode can be low because its atoms are heavy, so these shares needn't show which atom is held most loosely.", "A separate calculation of its harmonic spectrum, by frozen waves, found no imaginary mode at its own wavevectors."]}, "run_times": {"this_property": ["Drawing of randomly displaced supercells: 1 s on 4 vCPUs (AMD EPYC).", "r²SCAN single point, 104 runs: from 7 s (42 atoms, 9 k-points) to 25 s (70 atoms, 12 k-points) on 16 vCPUs (AMD EPYC), summing to 25 min.", "r²SCAN DFPT permittivity and Born charges with their ground state (14 atoms, 192 k-points, further k-points of its own for the field's response): 62 s on 16 vCPUs (AMD EPYC).", "phono3py and FourPhonon, phonon Boltzmann transport with three-phonon scattering and randomly sampled four-phonon processes, after a fit of force constants to given forces (14 atoms, 630 three-phonon q-points): 5.0 min on 16 vCPUs (AMD EPYC).", "Together these used 8.4 vCPU-hours."]}}